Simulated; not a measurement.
{"formula": "TiTaIrPt", "space_group": "I-4m2", "property": "plasma frequency and Fermi velocity", "method": {"name": "r²SCAN", "program": "The DFT code and BoltzTraP2 26.3.1", "known_error": "In our tests on 28 metals, its plasma frequencies missed the measured ones by 13% in the median and were mostly too high, most of all in the magnets Fe and FeSn, at 1.7 and 2.6 times the measured."}, "notes": ["BoltzTraP2 interpolated the bands from 1363 irreducible k-points. The sums over the Fermi surface are at 300 K, without spin–orbit coupling. The plasma frequency is Drude's, unscreened. All electrons are taken to have one mean free path λ, which isn't calculated. Correlations that make electrons heavier are left out.", "These are the figures of the magnetic order that is given, and can change much with that order."], "caution": "The crystal's structure or ground state is in some doubt; see the notes after the results.", "values": {"plasma_frequency_eV": 4.92, "rms_fermi_velocity_1e5_m_per_s": 4.26, "resistivity_times_mean_free_path_1e-16_ohm_m2": 9.71, "lowest_plasma_frequency_eV": 4.41, "highest_plasma_frequency_eV": 5.16, "resistivity_times_mean_free_path_along_best_axis_1e-16_ohm_m2": 8.82, "resistivity_times_mean_free_path_along_worst_axis_1e-16_ohm_m2": 12.2}, "structure": {"cell": {"a": 4.015, "c": 7.7}, "sites": [["Ti", "2a", 0, 0, 0], ["Ta", "2b", 0, 0, 0.5], ["Ir", "2c", 0, 0.5, 0.25], ["Pt", "2d", 0, 0.5, 0.75]], "relaxed_in": "r²SCAN", "starting_structure": "a calculated one from the Alexandria database"}, "ground_state": {"method": "r²SCAN", "program": "dft", "energy_above_hull_meV_per_atom": 50, "magnetic_order": "antiferromagnetic", "kind_of_order_is_decided_in_this_method": false}, "notes_on_the_results": {"notes": ["The plasma frequency is 5.16 eV in the ab plane and 4.41 along c, with a root mean square of 4.92. On their own k-mesh, these sums have 0.79 states per eV and atom at the Fermi level.", "The resistivity times λ is 8.82 × 10⁻¹⁶ Ω m² in the ab plane and 12.2 along c, with a harmonic mean of 9.71.", "The remaining notes are on the crystal's structure and ground state.", "The magnetic order is undecided, since the lowest states are too close to rank with confidence. Only some starts reach its moments, and DFT often gives such a metal moments that the real one lacks, so this one's may not be real."]}, "run_times": {"this_property": ["r²SCAN single point with band energies, 6 runs (8 atoms, 1,728 k-points, spin-polarised): from 72 s (bands at 163 k-points) to 2.0 min (bands at 682 k-points) on 16 vCPUs, summing to 9.0 min.", "BoltzTraP2, band interpolation and Boltzmann transport, 3 runs (8 atoms): from 10 s (14 bands, 163 irreducible k-points) to 18 s (16 bands, 1,363 irreducible k-points) on 4 vCPUs (Intel Xeon), summing to 41 s.", "Together these used 2.4 vCPU-hours."]}}